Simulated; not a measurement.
{"formula": "HfZrAu2Ge4", "space_group": "P4mm", "property": "optical response and colour of a metal", "method": {"name": "r²SCAN", "program": "dft", "known_error": "In our tests on 21 metals, its reflectance near 633 nm missed the measured one by 4 percentage points in the median, but by 19 to 28 in copper, TiN and AuAl₂, and in an earlier test by 38 in VN."}, "notes": ["The spectrum is that of independent particles, without local fields or spin–orbit coupling. The free electrons' damping isn't calculated, but taken as 0.1 eV. The transitions between bands are smeared by 0.1 eV, and their lifetimes, which would smooth peaks and dips, are left out.", "A reflectance is a flat surface's at normal incidence, and the colour is that of its mirror reflection in daylight. They and ε are means over polarisations. The film is free-standing and has that mean ε, and the sunlight is AM1.5G. The sphere is far smaller than the wavelength, and a value for a range is a mean over photon energy.", "r²SCAN puts the filled d bands of Au too high, so any transitions from them begin too low, in a true metal by some tenths of an eV.", "The lowest plasmon is taken as the first energy at which ε₁ rises through zero with an ε₂ under 2, or under 5 if that zero is sharp. The strongest peak of energy loss can lie far higher. Over 8 eV ε₁ often grazes zero, so the plasmon can be many eV wide, and another zero could have counted. Its energy hasn't been tested against measurement."], "values": {"unscreened_plasma_energy_of_free_electrons_eV": 4.58, "least_unscreened_plasma_energy_over_polarisations_eV": 4.09, "polarisation_of_plasmon_and_onset": "across c", "lowest_plasmon_eV": 16.4, "interband_onset_eV": null, "reflectance_percent": {"450 nm": 58, "550 nm": 57, "633 nm": 60, "650 nm": 61}, "permittivity_at_633_nm": {"ε1": -3.5, "ε2": 25}, "interband_ε2": {"0.5 eV": 51, "0.75 eV": 52, "1 eV": 49, "1.25 eV": 39, "1.5 eV": 30, "2 eV": 24, "3 eV": 17, "5 eV": 9.6}, "plasmonic_quality_−ε1/ε2_at_633_nm": 0.14, "colour_CIELAB": {"L*": 81, "a*": 1, "b*": 0, "C*": 1}, "sunlight_absorbed_by_an_opaque_piece_percent": 38, "daylight_through_a_10_nm_film_percent": 18, "width_of_hyperbolic_range_eV": 0.0, "absorption_of_a_small_sphere_in_water_um2_per_um3": {"400 to 700 nm": 12, "700 to 1350 nm": 4.0}, "mean_interband_ε2_from_800_to_2500_nm": 45}, "structure": {"cell": {"a": 3.903, "c": 9.441}, "sites": [["Hf", "1a", 0, 0, 0], ["Zr", "1b", 0.5, 0.5, 0.4552], ["Au", "2c", 0.5, 0, 0.7298], ["Ge", "1a", 0, 0, 0.5228], ["Ge", "1b", 0.5, 0.5, 0.9369], ["Ge", "2c", 0.5, 0, 0.2262]], "relaxed_in": "r²SCAN", "starting_structure": "a calculated one from the Open Quantum Materials Database"}, "ground_state": {"method": "r²SCAN", "program": "dft", "energy_above_hull_meV_per_atom": 90, "magnetic_order": "none"}, "notes_on_the_results": {"notes": ["The free electrons' plasma energy is 4.58 eV (4.8 across c and 4.1 along c). The plasmon is given for light polarised across c, where the crystal conducts best. That polarisation's ε₁ first rises through zero at 1.53 eV, but with an ε₂ of 29 that is too damped to count as a plasmon. The lowest zero that is sharp, or has little loss, is the plasmon at 16.40 eV.", "For light polarised across c, the ε₂ of the transitions between bands is already over 1 at 0.3 eV, the lowest energy that is looked at, so no onset is given. A clear window, in which it stays under 1 just above the plasmon, is looked for only where the plasmon lies under 5 eV.", "At 633 nm, depending on the polarisation, it reflects 59% across c and 62% along c, a contrast of 3 points.", "The absorption of a small sphere of it in water has no strong, clear peak between 0.5 and 5 eV, but rises to 56 μm² per μm³ by 5 eV. The sphere's plasmon needs ε₁ near −3.5 and a small ε₂.", "From 0.59 eV to 1.11 eV, ε₁ is negative for one polarisation and positive for another, and that is the widest of several such stretches. But to count as hyperbolic it has to be larger in size than ε₂ in both, and no such range is 0.05 eV wide. Within that stretch it comes nearest at 0.67 eV, where ε is −19 + 66i across c and 14 + 45i along c."]}, "run_times": {"this_property": ["r²SCAN single point with independent-particle optics (8 atoms, 384 k-points, 192-point k-mesh for the optics, 120 bands, k·p interpolation between the k-points): 78 s on 4 vCPUs (AMD EPYC)."]}}